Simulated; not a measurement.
{"formula": "MgNi5Ga4", "space_group": "P4/mmm", "property": "relaxed structure and formation energy", "method": {"name": "r²SCAN", "program": "dft", "known_error": "On alloys and other crystals with few anions or none in our tests, it missed measured formation enthalpies by 0.05 eV per atom and volumes by 1.5% on average. Its competing phases and elements may have used any of our builds. Put on one zero, their energies agreed within 0.13 meV per atom in nine of ten, but about one magnetic run in fifty ended in another state."}, "notes": ["A learned potential took the relaxation's first steps, and DFT finished it. No distortion of lower symmetry was looked for, except any that an order of spins or orbitals brings, so the crystal may be unstable against one.", "The hull is built from a list of measured and predicted phases of these elements, in the same method. Most of those were relaxed by a learned potential and then loosely by DFT, which in a few left the potential's cell as it was.", "In our tests the cohesive energies of 22 transition metals missed by 0.4 eV per atom on average, and a compound carries its elements' errors in proportion.", "The states at the Fermi level are averaged over about 0.1 eV.", "A label such as Ni1 counts that element's sites, in the structure's order.", "The formation energy is relative to hcp Mg, ferromagnetic fcc Ni and α-Ga.", "Our list of phases has no other structure of this formula, so none was compared."], "values": {"formation_energy_eV_per_atom": -0.335, "energy_above_hull_meV_per_atom": 47, "cohesive_energy_eV_per_atom": 3.97, "band_gap_eV": 0.0, "states_at_fermi_level_per_eV_per_atom": 0.48, "unenhanced_sommerfeld_coefficient_mJ_per_K2_per_mol_of_atoms": 1.13, "density_g_per_cm3": 8.04, "volume_Å3_per_atom": 12.32, "magnetic_order": "none", "dimensions_of_bonding": 3, "is_polar": false, "nearest_neighbours_Å": {"Ni–Ga": 2.43, "Mg–Ni": 2.69}, "neighbours": {"Mg": "8 Ni at 2.69 Å, 4 Mg at 2.91 Å and 2 Ga at 3.02 Å", "Ni1": "8 Ga at 2.50 Å and 6 Ni (2 at 2.81 and 4 at 2.91 Å)", "Ni2": "4 Ga at 2.43 Å, 4 Mg at 2.69 Å and 5 Ni (1 at 2.76 and 4 at 2.91 Å)", "Ni3": "8 Ga (4 at 2.48 and 4 at 2.53 Å) and 6 Ni (1 at 2.76, 1 at 2.81 and 4 at 2.91 Å)", "Ga1": "8 Ni (4 at 2.43 and 4 at 2.53 Å), 5 Ga (1 at 2.86 and 4 at 2.91 Å) and 1 Mg at 3.02 Å", "Ga2": "8 Ni (4 at 2.48 and 4 at 2.50 Å) and 6 Ga (1 at 2.83, 1 at 2.86 and 4 at 2.91 Å)"}, "lowest_mixture_of_other_formulas": [{"formula": "Ni13Ga9", "space_group": "C2/m", "share_of_atoms": 0.55, "formation_energy_eV_per_atom": -0.376, "structure_is_from": "the Materials Project"}, {"formula": "MgNiGa", "space_group": "Cmcm", "share_of_atoms": 0.3, "formation_energy_eV_per_atom": -0.383, "structure_is_from": "our own calculations"}, {"formula": "NiGa", "space_group": "P6/mmm", "share_of_atoms": 0.15, "formation_energy_eV_per_atom": -0.402, "structure_is_by_analogy": true}], "energy_above_that_mixture_meV_per_atom": 47}, "structure": {"cell": {"a": 2.905, "c": 14.598}, "sites": [["Mg", "1a", 0, 0, 0], ["Ni", "1d", 0.5, 0.5, 0.5], ["Ni", "2h", 0.5, 0.5, 0.1187], ["Ni", "2h", 0.5, 0.5, 0.3077], ["Ga", "2g", 0, 0, 0.2071], ["Ga", "2g", 0, 0, 0.403]], "relaxed_in": "r²SCAN", "before_relaxation": {"source": "a calculated one from the Alexandria database", "space_group": "P4/mmm", "cell": {"a": 2.949, "c": 14.717}, "sites": [["Mg", "1a", 0, 0, 0], ["Ni", "1d", 0.5, 0.5, 0.5], ["Ni", "2h", 0.5, 0.5, 0.1181], ["Ni", "2h", 0.5, 0.5, 0.3079], ["Ga", "2g", 0, 0, 0.2072], ["Ga", "2g", 0, 0, 0.4032]]}}, "notes_on_the_results": {"notes": ["The NiGa in the mixture lies 41 meV per atom below a measured form, which is in space group Pm-3m (COD 1523760).", "The relaxed crystal is itself among the listed phases, one from Alexandria.", "No lower state came from starting with parallel or opposed spins. The first, coarse run had moments, which died in the relaxation."]}, "run_times": {"relaxation_and_ground_state": ["The learned potential PET-OMat, first guess at the structure, which DFT may not use (10 atoms): 10 s on 4 vCPUs (AMD EPYC).", "r²SCAN single point, 13 runs: from 10 s (10 atoms, 288 k-points, light settings) to 28 s (10 atoms, 288 k-points, spin-polarised, light settings) on 4 vCPUs (AMD EPYC), summing to 4.4 min.", "r²SCAN relaxation, 2 runs (10 atoms, 324 k-points, spin-polarised, 6 steps): 14 to 16 s each on 16 vCPUs (AMD EPYC).", "r²SCAN single point with band energies (10 atoms, 392 k-points, bands at 198 k-points): 10 s on 16 vCPUs (AMD EPYC).", "Together these used 29 vCPU-minutes."]}}